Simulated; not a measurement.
{"formula": "Sc2O3", "space_group": "Ia-3", "property": "a dopant's or impurity's charge states, levels and formation energy", "of": {"defect": "Nb on Sc's site", "site": ["Sc", "8a", 0, 0, 0]}, "series": ["Guests on Sc's site in Sc2O3 (Ia-3)", "Nb on Sc's site in different crystals"], "results": {"r²SCAN": {"method": {"name": "r²SCAN supercell at one k-point, searched from several starting structures in PBEsol, corrected for its size, and set against HSE06's band edges, with the energies of the states that are stable or nearly so from a larger supercell of 160 atoms", "program": "VASP 6.6.1 for the supercells and the alignment of the band edges, and our DFT code for the host's permittivities, gap in HSE06 and competing phases, with our own scripts for the search, the relaxations and the size correction", "known_error": "As it's run here, against 33 measured levels of 4d and 5d metals on a site (21 in Si or Ge), this method was 0.18 eV off on average, or 14% of the gap (35% at worst), and mostly too high, where guessing mid-gap is 26% off. Any that it didn't find in the gap (5) count as at its edge. That passed our mark. The tests of the method as it's run here weren't blind: the calculation, and our rules for which values count, were refined after results on those cases had been seen, though nothing was fitted to them. Formation energies were checked only for 8 interstitial 3d metals in Si, and were 0.43 eV (16%) from measured ones on average, and mostly too low.", "formation_energies": "They are VASP's, all raised by 0.07 eV, which is our DFT code's difference from it on single points at a charge of +2, each with its own elements. That is because VASP's PAW files here are lighter."}, "values": {"host_band_gap_in_HSE06_eV": 5.69, "stable_charges": [2, 1, 0, -1, -2], "transition_levels": [{"charges": "+2/+1", "above_valence_band_eV": 3.57, "below_conduction_band_eV": 2.13}, {"charges": "+1/0", "above_valence_band_eV": 4.44, "below_conduction_band_eV": 1.25}, {"charges": "0/-1", "above_valence_band_eV": 4.87, "below_conduction_band_eV": 0.82}, {"charges": "-1/-2", "above_valence_band_eV": 5.39, "below_conduction_band_eV": 0.3}], "formation_energy_with_fermi_level_at_valence_band_top_eV": {"+2": -6.79, "+1": -3.22, "0": 1.22, "-1": 6.09, "-2": 11.48}, "formation_energy_with_fermi_level_in_mid_gap_eV": -1.1, "growth_for_these_energies": {"favours_the_defect": "most", "chemical_potentials_from_elements_at_0_K_eV": {"Nb": -0.1, "Sc": -3.15}, "in_equilibrium_with": ["solid ScNb₃O₆ from our own calculations"]}, "unpaired_electrons": {"+2": 0, "+1": 1, "0": 2, "-1": 3, "-2": 2}, "capture_of_a_carrier": {"charge_before": 1, "captures": "hole", "zero_phonon_line_eV": 3.57, "relaxation_energy_eV": 0.89, "mean_phonon_energy_meV": 76, "huang_rhys_factor": 11.8, "classical_barrier_to_nonradiative_capture_eV": 2.0, "emission_peak_if_radiative_eV": 2.67, "emission_width_at_300_K_eV": 0.65}}, "bader_charges": {"method": "Bader's partition of r²SCAN's density in our DFT code, on VASP's structures and spins, in units of e. They are usually much smaller than formal charges.", "by_the_cell's_charge": {"+2": {"guest": 2.9, "atom_that_it_replaces": 2.1, "nearest_neighbours": [{"element": "O", "count": 6, "mean_charge": -1.34, "in_the_perfect_crystal": -1.4}]}, "+1": {"guest": 2.5, "atom_that_it_replaces": 2.1, "nearest_neighbours": [{"element": "O", "count": 6, "mean_charge": -1.37, "in_the_perfect_crystal": -1.4}]}, "0": {"guest": 2.07, "atom_that_it_replaces": 2.1, "nearest_neighbours": [{"element": "O", "count": 6, "mean_charge": -1.39, "in_the_perfect_crystal": -1.4}]}, "−1": {"guest": 1.66, "atom_that_it_replaces": 2.1, "nearest_neighbours": [{"element": "O", "count": 6, "mean_charge": -1.4, "in_the_perfect_crystal": -1.4}]}, "−2": {"guest": 1.39, "atom_that_it_replaces": 2.1, "nearest_neighbours": [{"element": "O", "count": 6, "mean_charge": -1.39, "in_the_perfect_crystal": -1.4}]}}}, "second_code": {"method": "Our DFT code repeated the stable states in r²SCAN as single points on VASP's structures and spins, with its own PAW files and its own energies of the elements. It then searched each for a lower electronic state, with the spin free and the atoms held. The structures, the band edges, any change in a larger supercell and any hydrogen-like estimate are taken from the first calculation, so those aren't checked.", "levels_above_valence_band": {"(+2/+1)": {"VASP_eV": 3.57, "dft_eV": 3.58, "difference_as_percent_of_the_gap": 0.2}, "(+1/0)": {"VASP_eV": 4.44, "dft_eV": 4.42, "difference_as_percent_of_the_gap": -0.4}, "(0/−1)": {"VASP_eV": 4.87, "dft_eV": 4.85, "difference_as_percent_of_the_gap": -0.4}, "(−1/−2)": {"VASP_eV": 5.39, "dft_eV": 5.37, "difference_as_percent_of_the_gap": -0.3}}, "formation_energy_from_the_elements_in_mid_gap": {"VASP_eV": 1.88, "dft_eV": 1.95, "difference_as_percent": 3.6}, "search_by_charge": {"+2": "It found no state more than 0.05 eV lower.", "+1": "It found no state more than 0.05 eV lower.", "0": "It found no state more than 0.05 eV lower.", "−1": "It found no state more than 0.05 eV lower.", "−2": "It found no state more than 0.05 eV lower."}}, "g0w0": {"method": "Our DFT code ran G₀W₀ from r²SCAN, without spin–orbit coupling, on the host's own cell, with a k-mesh of 2×2×2, and on the defect's closed shells, with the supercell's 80 sites and one k-point. A closed shell's quasiparticle gives the level with the atoms held, and our own code corrects that for the cell's size, taking its charge as a point. VASP's energy of the relaxation that follows is added where an electron leaves, and subtracted where one arrives. A level that takes several electrons at once is the mean of its steps. These levels weren't converged in the cell's size or checked against measurements, and a d or f level can depend strongly on the functional from which G₀W₀ starts.", "host's_gap_eV": 6.34, "levels": {"(+2/+1)": {"r²SCAN's_level_as_percent_of_HSE06's_gap": 63, "G₀W₀'s_level_above_its_valence_band_eV": 3.71, "as_percent_of_its_gap": 59, "steps": [{"from_charge": 2, "to_charge": 1, "G₀W₀'s_level_with_the_atoms_held_eV": 4.67, "r²SCAN's_relaxation_energy_eV": 0.98, "change_in_a_larger_supercell_eV": 0.02}]}}}}, "HSE06": {"method": {"name": "HSE06 supercell at one k-point, with the atoms relaxed from where r²SCAN left them after a search in PBEsol, and corrected for its size, with r²SCAN's changes of energy in a larger supercell of 160 atoms", "program": "Our DFT code, after the semilocal runs in VASP 6.6.1, with our own scripts for the search, the relaxations and the size correction", "known_error": "As it's run here, against 33 measured levels of 4d and 5d metals on a site (21 in Si or Ge), this method was 0.12 eV off on average, or 10% of the gap (32% at worst), and mostly too high, where guessing mid-gap is 26% off. Any that it didn't find in the gap (6) count as at its edge. That passed our mark. The tests of the method as it's run here weren't blind: the calculation, and our rules for which values count, were refined after results on those cases had been seen, though nothing was fitted to them."}, "values": {"host_band_gap_eV": 5.71, "stable_charges": [2, 1, 0, -1, -2], "transition_levels": [{"charges": "+2/+1", "above_valence_band_eV": 3.57, "below_conduction_band_eV": 2.14}, {"charges": "+1/0", "above_valence_band_eV": 4.46, "below_conduction_band_eV": 1.25}, {"charges": "0/-1", "above_valence_band_eV": 5.03, "below_conduction_band_eV": 0.68}, {"charges": "-1/-2", "above_valence_band_eV": 5.62, "below_conduction_band_eV": 0.09}], "capture_of_a_carrier": {"charge_before": 1, "captures": "hole", "zero_phonon_line_eV": 3.57, "relaxation_energy_eV": 1.09, "mean_phonon_energy_meV": 76, "huang_rhys_factor": 14.3, "classical_barrier_to_nonradiative_capture_eV": 1.41, "emission_peak_if_radiative_eV": 2.48, "emission_width_at_300_K_eV": 0.72}}}, "DD-RSH-CAM": {"method": {"name": "DD-RSH-CAM supercell at one k-point, with the atoms relaxed from where r²SCAN left them after a search in PBEsol, and corrected for its size, with r²SCAN's changes of energy in a larger supercell of 160 atoms", "program": "Our DFT code, after the semilocal runs in VASP 6.6.1, with our own scripts for the search, the relaxations and the size correction", "known_error": "As it's run here, against 31 measured levels of 4d and 5d metals on a site (21 in Si or Ge), this method was 0.17 eV off on average, or 13% of the gap (32% at worst), and mostly too high, where guessing mid-gap is 25% off. Any that it didn't find in the gap (6) count as at its edge. That passed our mark. It gave no value for 2 more. The tests of the method as it's run here weren't blind: the calculation, and our rules for which values count, were refined after results on those cases had been seen, though nothing was fitted to them."}, "values": {"host_band_gap_eV": 7.28, "stable_charges": [2, 1, 0, -1, -2], "transition_levels": [{"charges": "+2/+1", "above_valence_band_eV": 4.24, "below_conduction_band_eV": 3.03}, {"charges": "+1/0", "above_valence_band_eV": 5.24, "below_conduction_band_eV": 2.03}, {"charges": "0/-1", "above_valence_band_eV": 5.9, "below_conduction_band_eV": 1.38}, {"charges": "-1/-2", "above_valence_band_eV": 6.68, "below_conduction_band_eV": 0.6}], "capture_of_a_carrier": {"charge_before": 1, "captures": "hole", "zero_phonon_line_eV": 4.24, "relaxation_energy_eV": 1.11, "mean_phonon_energy_meV": 78, "huang_rhys_factor": 14.2, "classical_barrier_to_nonradiative_capture_eV": 2.22, "emission_peak_if_radiative_eV": 3.13, "emission_width_at_300_K_eV": 0.73}}}}, "agreement": "The functionals r²SCAN, HSE06 and DD-RSH-CAM agree that this defect can turn positive (a donor level) or negative (an acceptor level), and that it is stable at a charge of +2, +1, 0, −1 and −2. A level counts here however deep it is, and needn't dope the crystal. Of the levels that can be compared, (0/−1) differs most: r²SCAN, HSE06 and DD-RSH-CAM put it 86%, 88% and 81% of the way up their gaps, and differ by 7% of the gap. These results aren't independent: the hybrids start from r²SCAN's structures and spins, or from each other's, and try no other charge, and r²SCAN takes HSE06's band edges.", "formation_energy_from_the_elements_in_mid_gap": {"about": "The guest comes from its element at 0 K, and any atom that it replaces returns to its own, so no compound limits their chemical potentials. The Fermi level is in the middle of HSE06's gap, and each method has its own lowest charge there. The elements have r²SCAN's structures and magnetic orders in each method, but for weak moments and moves worth under 0.05 eV, and any change that r²SCAN found in a larger supercell is added in each. Unless it's noted otherwise, the r²SCAN and rev-vdW-DF2 values are VASP's, shifted by our DFT code's difference from it on single points in r²SCAN. The HSE06 value comes from the same code and supercells as its levels, with no dispersion forces. The rev-vdW-DF2 value comes from single points in VASP on r²SCAN's structures and spins, at each charge within 0.5 eV of the lowest in r²SCAN. HSE06's and rev-vdW-DF2's formation energies haven't been checked against measurements. HSE06's value rests on elemental Nb and Sc, and a hybrid is poorly suited to a metal with partly filled d bands.", "r²SCAN": {"program": "VASP, shifted towards our DFT code", "charge": 2, "energy_eV": 1.95}, "HSE06": {"program": "our DFT code", "charge": 2, "energy_eV": 1.86, "by_charge_with_fermi_level_at_valence_band_top_eV": {"+2": -3.85, "+1": -0.28, "0": 4.18, "−1": 9.21, "−2": 14.83}}, "rev-vdW-DF2": {"program": "VASP, shifted towards our DFT code", "charge": 2, "energy_eV": 2.19}, "agreement": {"on_the_sign": "they agree", "spread_eV": 0.33, "spread_as_percent_of_the_mean_size": 16}}, "explaining_quantities": {"about": "These are for the first supercell, and the charges that came out stable, except those whose energy is only an estimate. Each functional relaxes from the last one's structure, and stops once it's predicted to gain under 8 meV more (16 in r²SCAN, after its first step), so distances may be a few hundredths of an Å off its own minimum, or still the last one's. One k-point can split bonds that should be equal, by as much as 6% for a soft centre in a narrow gap, and so a splitting of that size doesn't show a real distortion. A guest's move off its site may be false too. Orbitals are Kohn–Sham ones at the supercell's one k-point, which misses the band edges, and count from that functional's own valence-band top with no correction for the cell's charge, so they aren't transition levels. The nearest atoms needn't all be bonded.", "host_band_edges_on_r²SCAN's_structure_with_the_mean_potentials_aligned": {"r²SCAN": {"valence_band_top_eV": 0.0, "conduction_band_bottom_eV": 4.45}, "HSE06": {"valence_band_top_eV": -0.68, "conduction_band_bottom_eV": 5.02}}, "host_static_permittivity_in_r²SCAN_principal_values": [15.6, 15.6, 15.6], "r²SCAN": {"moments_and_shares": "within VASP's atomic spheres", "nearest_atoms_of_the_replaced_atom_Å": {"O": [2.12, 2.12, 2.12, 2.12, 2.12, 2.12]}, "by_charge": {"+2": {"nearest_atoms_Å": {"O": [1.99, 1.99, 1.99, 1.99, 2.0, 2.0]}, "guest_off_its_site_Å": 0.01, "largest_move_of_a_host_atom_Å": 0.14, "the_cell's_moment_μB": 0, "highest_filled_orbital": {"eV": -0.16, "percent_on_the_guest": 0}, "lowest_empty_orbital": {"eV": 3.52, "percent_on_the_guest": 72}}, "+1": {"no_atom_moved_in_this_functional": true, "nearest_atoms_Å": {"O": [2.06, 2.06, 2.06, 2.06, 2.07, 2.07]}, "guest_off_its_site_Å": 0.0, "largest_move_of_a_host_atom_Å": 0.05, "the_cell's_moment_μB": 1, "moment_on_the_guest_μB": 0.71, "highest_filled_orbital": {"eV": 3.05, "percent_on_the_guest": 74}, "lowest_empty_orbital": {"eV": 4.13, "percent_on_the_guest": 72}}, "0": {"nearest_atoms_Å": {"O": [2.13, 2.13, 2.14, 2.14, 2.18, 2.18]}, "guest_off_its_site_Å": 0.01, "largest_move_of_a_host_atom_Å": 0.09, "the_cell's_moment_μB": 2, "moment_on_the_guest_μB": 1.37, "highest_filled_orbital": {"eV": 3.66, "percent_on_the_guest": 75}, "lowest_empty_orbital": {"eV": 4.25, "percent_on_the_guest": 70}}, "-1": {"nearest_atoms_Å": {"O": [2.23, 2.23, 2.23, 2.23, 2.23, 2.23]}, "guest_off_its_site_Å": 0.01, "largest_move_of_a_host_atom_Å": 0.13, "the_cell's_moment_μB": 3, "moment_on_the_guest_μB": 1.89, "highest_filled_orbital": {"eV": 3.85, "percent_on_the_guest": 73}, "lowest_empty_orbital": {"eV": 4.69, "percent_on_the_guest": 1}}, "-2": {"nearest_atoms_Å": {"O": [2.18, 2.18, 2.18, 2.27, 2.27, 2.27]}, "guest_off_its_site_Å": 0.32, "largest_move_of_a_host_atom_Å": 0.22, "the_cell's_moment_μB": 2, "moment_on_the_guest_μB": 1.46, "highest_filled_orbital": {"eV": 3.75, "percent_on_the_guest": 72}, "lowest_empty_orbital": {"eV": 4.73, "percent_on_the_guest": 0}}}}, "HSE06": {"moments_and_shares": "Hirshfeld's and Voronoi's, in our DFT code", "nearest_atoms_of_the_replaced_atom_Å": {"O": [2.12, 2.12, 2.12, 2.12, 2.12, 2.12]}, "by_charge": {"+2": {"nearest_atoms_Å": {"O": [1.99, 1.99, 1.99, 1.99, 1.99, 1.99]}, "guest_off_its_site_Å": 0.0, "largest_move_of_a_host_atom_Å": 0.15, "the_cell's_moment_μB": 0, "highest_filled_orbital": {"eV": -0.17, "percent_on_the_guest": 0}, "lowest_empty_orbital": {"eV": 4.75, "percent_on_the_guest": 60}}, "+1": {"no_atom_moved_in_this_functional": true, "nearest_atoms_Å": {"O": [2.06, 2.06, 2.06, 2.06, 2.07, 2.07]}, "guest_off_its_site_Å": 0.0, "largest_move_of_a_host_atom_Å": 0.05, "the_cell's_moment_μB": 1, "moment_on_the_guest_μB": 0.76, "highest_filled_orbital": {"eV": 3.04, "percent_on_the_guest": 64}, "lowest_empty_orbital": {"eV": 5.36, "percent_on_the_guest": 59}}, "0": {"nearest_atoms_Å": {"O": [2.13, 2.13, 2.13, 2.13, 2.18, 2.19]}, "guest_off_its_site_Å": 0.0, "largest_move_of_a_host_atom_Å": 0.08, "the_cell's_moment_μB": 2, "moment_on_the_guest_μB": 1.48, "highest_filled_orbital": {"eV": 3.83, "percent_on_the_guest": 65}, "lowest_empty_orbital": {"eV": 5.67, "percent_on_the_guest": 54}}, "-1": {"nearest_atoms_Å": {"O": [2.24, 2.24, 2.24, 2.24, 2.24, 2.24]}, "guest_off_its_site_Å": 0.01, "largest_move_of_a_host_atom_Å": 0.14, "the_cell's_moment_μB": 3, "moment_on_the_guest_μB": 2.12, "highest_filled_orbital": {"eV": 4.12, "percent_on_the_guest": 64}, "lowest_empty_orbital": {"eV": 5.95, "percent_on_the_guest": 1}}, "-2": {"nearest_atoms_Å": {"O": [2.19, 2.19, 2.19, 2.28, 2.28, 2.28]}, "guest_off_its_site_Å": 0.28, "largest_move_of_a_host_atom_Å": 0.21, "the_cell's_moment_μB": 2, "moment_on_the_guest_μB": 1.69, "highest_filled_orbital": {"eV": 4.3, "percent_on_the_guest": 18}, "lowest_empty_orbital": {"eV": 6.0, "percent_on_the_guest": 0}}}}, "DD-RSH-CAM": {"moments_and_shares": "Hirshfeld's and Voronoi's, in our DFT code", "nearest_atoms_of_the_replaced_atom_Å": {"O": [2.12, 2.12, 2.12, 2.12, 2.12, 2.12]}, "by_charge": {"+2": {"nearest_atoms_Å": {"O": [1.98, 1.98, 1.98, 1.98, 1.98, 1.98]}, "guest_off_its_site_Å": 0.0, "largest_move_of_a_host_atom_Å": 0.16, "the_cell's_moment_μB": 0, "highest_filled_orbital": {"eV": -0.17, "percent_on_the_guest": 0}, "lowest_empty_orbital": {"eV": 6.1, "percent_on_the_guest": 60}}, "+1": {"nearest_atoms_Å": {"O": [2.06, 2.06, 2.06, 2.06, 2.06, 2.06]}, "guest_off_its_site_Å": 0.0, "largest_move_of_a_host_atom_Å": 0.06, "the_cell's_moment_μB": 1, "moment_on_the_guest_μB": 0.78, "highest_filled_orbital": {"eV": 3.14, "percent_on_the_guest": 65}, "lowest_empty_orbital": {"eV": 6.83, "percent_on_the_guest": 58}}, "0": {"nearest_atoms_Å": {"O": [2.13, 2.13, 2.13, 2.13, 2.18, 2.19]}, "guest_off_its_site_Å": 0.0, "largest_move_of_a_host_atom_Å": 0.08, "the_cell's_moment_μB": 2, "moment_on_the_guest_μB": 1.53, "highest_filled_orbital": {"eV": 3.96, "percent_on_the_guest": 67}, "lowest_empty_orbital": {"eV": 7.11, "percent_on_the_guest": 54}}, "-1": {"nearest_atoms_Å": {"O": [2.25, 2.25, 2.25, 2.25, 2.25, 2.25]}, "guest_off_its_site_Å": 0.0, "largest_move_of_a_host_atom_Å": 0.15, "the_cell's_moment_μB": 3, "moment_on_the_guest_μB": 2.21, "highest_filled_orbital": {"eV": 4.39, "percent_on_the_guest": 68}, "lowest_empty_orbital": {"eV": 7.53, "percent_on_the_guest": 1}}, "-2": {"nearest_atoms_Å": {"O": [2.2, 2.2, 2.2, 2.28, 2.28, 2.28]}, "guest_off_its_site_Å": 0.24, "largest_move_of_a_host_atom_Å": 0.21, "the_cell's_moment_μB": 2, "moment_on_the_guest_μB": 1.86, "highest_filled_orbital": {"eV": 4.9, "percent_on_the_guest": 15}, "lowest_empty_orbital": {"eV": 7.57, "percent_on_the_guest": 1}}}}}, "structure": {"host": {"relaxed_in": "r²SCAN", "relaxed_by": "our DFT code", "cell": {"a": 9.834}, "sites": [["Sc", "8a", 0, 0, 0], ["Sc", "24d", 0.2859, 0, 0.25], ["O", "48e", 0.0955, 0.1415, 0.6312]], "starting_structure": "a measured one from the Crystallography Open Database"}, "defect_in_r²SCAN": {"supercell_vectors_Å": [[0.0, 0.0, -9.834], [0.0, 9.834, 0.0], [9.834, 0.0, 0.0]], "the_16_nearest_atoms_from_the_guest_by_charge_Å": {"+2": [["O", -0.83, 1.33, 1.23], ["O", 1.24, -0.82, 1.33], ["O", 1.32, 1.24, -0.83], ["O", -1.33, -1.23, 0.82], ["O", 0.83, -1.32, -1.24], ["O", -1.24, 0.83, -1.33], ["Sc", 0.0, -2.49, 2.12], ["Sc", 2.49, -2.12, -0.01], ["Sc", -2.13, 0.0, 2.49], ["Sc", 2.12, 0.01, -2.5], ["Sc", -2.5, 2.13, 0.0], ["Sc", 0.0, 2.5, -2.13], ["Sc", -2.48, -2.82, -0.04], ["Sc", 2.83, 0.04, 2.48], ["Sc", -0.04, -2.48, -2.83], ["Sc", 0.03, 2.49, 2.82]], "+1": [["O", 0.91, -1.36, -1.26], ["O", -0.92, 1.36, 1.26], ["O", 1.25, -0.92, 1.36], ["O", 1.36, 1.26, -0.91], ["O", -1.26, 0.91, -1.36], ["O", -1.36, -1.26, 0.91], ["Sc", 2.12, 0.0, -2.49], ["Sc", 2.49, -2.12, 0.0], ["Sc", 0.0, 2.49, -2.12], ["Sc", -2.12, 0.0, 2.49], ["Sc", -2.49, 2.12, 0.0], ["Sc", 0.0, -2.49, 2.12], ["Sc", 2.81, 0.02, 2.46], ["Sc", 0.02, 2.46, 2.81], ["Sc", -2.81, -0.02, -2.46], ["Sc", 2.46, 2.81, 0.02]], "0": [["O", 0.96, -1.39, -1.31], ["O", -0.98, 1.38, 1.3], ["O", -1.28, 0.96, -1.42], ["O", 1.27, -0.97, 1.42], ["O", 1.43, 1.29, -1.02], ["O", -1.43, -1.29, 1.0], ["Sc", -2.47, 2.1, 0.0], ["Sc", 2.46, -2.12, -0.01], ["Sc", 0.01, 2.47, -2.12], ["Sc", -0.02, -2.48, 2.11], ["Sc", 2.14, -0.01, -2.49], ["Sc", -2.15, 0.0, 2.48], ["Sc", 2.45, 2.79, -0.01], ["Sc", 2.8, 0.0, 2.45], ["Sc", 0.0, 2.45, 2.8], ["Sc", -2.46, -2.8, 0.0]], "-1": [["O", 1.31, -1.04, 1.47], ["O", -1.04, 1.47, 1.31], ["O", 1.47, 1.32, -1.04], ["O", 1.02, -1.48, -1.33], ["O", -1.33, 1.02, -1.48], ["O", -1.48, -1.33, 1.02], ["Sc", -2.12, 0.01, 2.45], ["Sc", 2.45, -2.12, 0.01], ["Sc", 0.01, 2.45, -2.12], ["Sc", 2.1, -0.02, -2.47], ["Sc", -0.03, -2.47, 2.1], ["Sc", -2.47, 2.1, -0.03], ["Sc", 2.79, -0.01, 2.44], ["Sc", 2.44, 2.79, -0.01], ["Sc", -0.01, 2.44, 2.79], ["Sc", -2.81, 0.0, -2.46]], "-2": [["O", -1.29, 1.33, 1.14], ["O", 1.14, -1.29, 1.33], ["O", 1.33, 1.14, -1.3], ["O", -1.56, -1.45, 0.78], ["O", 0.79, -1.56, -1.45], ["O", -1.45, 0.79, -1.57], ["Sc", -2.29, -0.17, 2.26], ["Sc", 2.27, -2.29, -0.18], ["Sc", -0.17, 2.27, -2.29], ["Sc", -2.66, 1.94, -0.21], ["Sc", -0.21, -2.66, 1.94], ["Sc", 1.94, -0.21, -2.66], ["Sc", -0.05, 2.15, 2.54], ["Sc", 2.15, 2.54, -0.06], ["Sc", 2.54, -0.06, 2.15], ["O", 1.13, 0.68, 3.46]]}}}, "notes": {"on all the methods": ["Charges from +2 to −2 were calculated, in a supercell of 80 atoms whose images lie 9.8 Å apart. There, at one mean-value k-point, away from Γ, VASP relaxed 90 defect structures with PBEsol, and then, with r²SCAN, the best at each charge that the defect held. A relaxation stops, often at its first step in the second functional, once it is predicted to gain under 4 meV more in the first or 8 meV in the second (16 after its first step), and that gain is counted. One that runs out of steps may have up to 50 meV left. The size correction (after Kumagai and Oba) uses a static permittivity of 15.6. Of the structures in PBEsol, 28 began from random distortions on the reported site, at charges of +2, +1, 0, −1 and −2, and three of these came to no usable end. Where PBEsol left other forms near the best there, the lowest few were relaxed in r²SCAN too. That stage found no clearly lower state that is counted. Each of two sites of Sc had its own search through the charges. The numbers here are for the site Sc1, on which the defect costs least in r²SCAN, to within 0.05 eV, at a charge of 0.", "The levels on the other site are only for information, and are from r²SCAN's energies in the first supercell, counted from HSE06's valence-band top. On Sc2 it costs 0.27 eV less in mid-gap, and has (+2/+1) at 3.98 eV; (+1/0) at 4.40 eV; (0/−1) at 4.93 eV; (−1/−2) at 5.16 eV.", "Only the nearest neighbours are listed, so longer bonds may be left out.", "An element's sites are numbered in the order in which the structure lists them.", "Every value leaves out spin–orbit coupling, which in r²SCAN hardly changes the host's gap.", "The host was relaxed with its symmetry kept. On a coarser k-mesh that both codes took, VASP's gap with the supercell's PAW files differs from our DFT code's in HSE06 by −0.010 eV (−0.2%), and in DD-RSH-CAM by +0.015 eV (+0.2%).", "DD-RSH-CAM's share of exact exchange comes from the electronic permittivity in r²SCAN, and wasn't made self-consistent. Fitted to the screening in the random-phase approximation on r²SCAN's bands, its inverse range is 1.45 Å⁻¹.", "The search can still miss a lower structure. In 91 settled defects of a random sample, twelve further random starting structures at each charge that they held lowered the least energy at some Fermi level by over 0.1 eV in 11, in r²SCAN's first supercell. The median of those falls was 0.4 eV (17% of the gap), and the largest 1.9 eV. Counting unstable charges too, 27 of 424 states fell by over 0.1 eV. This record's values include no such further random structures.", "To scale any error here, 0.1 eV is 1.8% of this crystal's gap in HSE06. The tests and other runs of ours that the methods' notes cite mostly used earlier builds of the programs."], "on r²SCAN": ["Aligned by the mean electrostatic potential, HSE06's valence-band top lies 0.68 eV below r²SCAN's, and its conduction-band bottom 0.57 eV above r²SCAN's, whose gap is 4.45 eV with the supercell's settings. Unless it is said below, a deep level stays put while those edges move, so its depth changes by that edge's shift.", "With r²SCAN, VASP also relaxed the states that are stable or nearly so in a larger supercell, of 160 atoms whose images lie 13.9 Å apart, and corrected them likewise. That changed their energies by −0.01 eV at +2, +0.02 eV at +1, 0.00 eV at 0, +0.02 eV at −1 and +0.02 eV at −2. The results include those changes, while the structures and the relaxation that follows a capture are the first cell's. Any other charge takes the change of the nearest one that was repeated. Counting from the valence-band top, the first cell alone gave (+2/+1) at 3.54 eV; (+1/0) at 4.45 eV; (0/−1) at 4.85 eV; (−1/−2) at 5.40 eV.", "At a charge of +2, it has 6 O at 1.99 Å, where Sc had 6 O at 2.12 Å. At a charge of +1, with one unpaired electron and 85% of the atoms' spin on one Nb, it has 6 O at 2.06 Å, where Sc had 6 O at 2.12 Å. At a charge of 0, with two unpaired electrons and 84% of the atoms' spin on one Nb, it has 6 O at 2.13 to 2.18 Å, where Sc had 6 O at 2.12 Å. At a charge of −1, with three unpaired electrons and 80% of the atoms' spin on one Nb, it has 6 O at 2.23 Å, where Sc had 6 O at 2.12 Å. At a charge of −2, with two unpaired electrons and 79% of the atoms' spin on one Nb, it has 6 O at 2.18 to 2.27 Å, where Sc had 6 O at 2.12 Å, and lies 0.3 Å off the site.", "At a charge of +1 the defect can capture a hole from the valence-band top, which frees 3.57 eV. The atoms then move, by 1.2 amu^½ Å in mass-weighted distance, and give 0.89 eV to phonons, so the emission peaks at 2.67 eV. Of that relaxation, 0.31 eV is the correction for the cell's size, mostly for the ions' polarisation beyond it. The motion and its forces are only those within the cell. By the forces that set off that motion, the phonons' mean energy is 76 meV, and so the Huang–Rhys factor is 12. That makes the band 0.61 eV wide at half its height in the cold, and 0.65 eV at 300 K. The two states' parabolas cross 2.0 eV up, which is the classical barrier to capture without light. Any error in HSE06's gap passes into these energies. Stiff modes rule the phonons' mean energy, so the Huang–Rhys factor is a lower bound. This isn't the light of a transition within Nb's own d or f shells, which wasn't calculated. The hole is taken from its band's edge, though by this method it first traps itself in this crystal, by 0.43 eV, which would lower the zero-phonon line by as much. In our tests of an earlier version of this method in GaN, emission peaks were 0.15 to 0.9 eV too low, or 4 to 26% of its gap.", "Where Nb has a partly filled d or f shell, its levels are less sure, since r²SCAN misplaces such a shell.", "O₂ is taken as no richer than at 1000 K and 1 bar, and all else is at 0 K. With the Fermi level less than 3.40 eV above the valence-band top its energy is below zero, so it would form until it had pushed the Fermi level back.", "The level (−1/−2) lies inside r²SCAN's own conduction band, and would leave the gap if it moved with that edge to HSE06's. HSE06 often makes so wide a gap too narrow, by a few tenths of an eV or, in the widest, by over 2 eV, so levels may lie further from one edge or both than is given, and one just inside the true gap may be missed. The edges' error also passes into the formation energies of charged states, and of those with a shallow or localised carrier.", "The chemical potentials rest on energies at 0 K in r²SCAN, by our DFT code, of the elements, the host and any competing phases, each relaxed within its symmetry and searched for lower magnetic states in small cells. Those phases were picked from lists of known and predicted crystals by earlier calculations and learned potentials' estimates, so one may have been missed. Unmeasured cells that seem to be only the host with a little of the guest weren't counted.", "The formation energy depends only on the difference between the two chemical potentials, and other pairs may give the same.", "The potentials depend on a compound of which our lists have no measured structure. If it isn't really so stable, the defect would usually cost less."], "on HSE06": ["Our DFT code then relaxed the perfect cell and five of the defect's structures in HSE06, on the same lattice. The perfect cell's atoms moved by up to 0.01 Å, which gained 0.01 eV, and the defect's structures were given the same moves beforehand. The valence-band top and the gap of 5.71 eV are HSE06's by our DFT code for the crystal's own cell, whose atoms were relaxed likewise, but on a k-mesh and with its symmetry kept. That widened the gap by 0.02 eV.", "At each structure's end our DFT code searched for a lower electronic state, with the net spin free. The atoms were held in that search, so it can miss a state that is lower only once they have moved. For the states that count it found none more than 0.03 eV lower.", "With r²SCAN, VASP also relaxed the states that are stable or nearly so in a larger supercell, of 160 atoms whose images lie 13.9 Å apart, and corrected them likewise. That changed their energies by −0.01 eV at +2, +0.02 eV at +1, 0.00 eV at 0, +0.02 eV at −1 and +0.02 eV at −2. HSE06 wasn't run in that cell, and its energies at those charges are given the same changes. Any other charge takes the change of the nearest one that was repeated.", "As the Fermi level rises through the gap, the defect's charge goes from +2 to +1, then 0, then −1, then −2. (+2/+1) lies 3.57 eV above the valence-band top and 2.14 eV below the conduction-band bottom. (+1/0) lies 4.46 eV above the valence-band top and 1.25 eV below the conduction-band bottom. (0/−1) lies 5.03 eV above the valence-band top and 0.68 eV below the conduction-band bottom. (−1/−2) lies 5.62 eV above the valence-band top and 0.09 eV below the conduction-band bottom.", "Counting from the valence-band top, the study from r²SCAN's energies, in HSE06's gap of 5.69 eV on r²SCAN's structure, has (+2/+1) at 3.57 eV; (+1/0) at 4.44 eV; (0/−1) at 4.87 eV; (−1/−2) at 5.39 eV.", "At a charge of +2, it has 6 O at 1.99 Å, where Sc had 6 O at 2.12 Å. At a charge of +1, with one unpaired electron and 76% of the atoms' spin on one Nb, it has 6 O at 2.06 Å, where Sc had 6 O at 2.12 Å. At a charge of 0, with two unpaired electrons and 74% of the atoms' spin on one Nb, it has 6 O at 2.13 to 2.19 Å, where Sc had 6 O at 2.12 Å. At a charge of −1, with three unpaired electrons and 71% of the atoms' spin on one Nb, it has 6 O at 2.24 Å, where Sc had 6 O at 2.12 Å. At a charge of −2, with two unpaired electrons and 70% of the atoms' spin on one Nb, it has 6 O at 2.19 to 2.28 Å, where Sc had 6 O at 2.12 Å, and lies 0.3 Å off the site.", "The defect's own relaxation in HSE06 gained 0.02 eV at +2, 0.00 eV at +1, 0.02 eV at 0, 0.01 eV at −1 and 0.02 eV at −2.", "At a charge of +1 the defect can capture a hole from the valence-band top, which frees 3.57 eV. The atoms then move, by 1.3 amu^½ Å in mass-weighted distance, and give 1.09 eV to phonons, so the emission peaks at 2.48 eV. Of that relaxation, 0.36 eV is the correction for the cell's size, mostly for the ions' polarisation beyond it. The motion and its forces are only those within the cell. By the forces that set off that motion, the phonons' mean energy is 76 meV, and so the Huang–Rhys factor is 14. That makes the band 0.68 eV wide at half its height in the cold, and 0.72 eV at 300 K. The two states' parabolas cross 1.4 eV up, which is the classical barrier to capture without light. Any error in HSE06's gap passes into these energies. Stiff modes rule the phonons' mean energy, so the Huang–Rhys factor is a lower bound. This isn't the light of a transition within Nb's own d or f shells, which wasn't calculated. This hybrid's light, as it's calculated here, wasn't checked against measurement.", "Where Nb has a partly filled d or f shell, its levels are less sure, since its starting structures and spins come from semilocal functionals, and a hybrid too can misplace such a shell. That near the conduction-band bottom, and at so high a charge, (−1/−2) may not lie in the gap at all, given the error of the correction for the cell's size.", "HSE06 often makes so wide a gap too narrow, by a few tenths of an eV or, in the widest, by over 2 eV, so levels may lie further from one edge or both than is given, and one just inside the true gap may be missed."], "on DD-RSH-CAM": ["Our DFT code then relaxed the perfect cell and five of the defect's structures in DD-RSH-CAM, on the same lattice. The perfect cell's atoms moved by up to 0.01 Å, which gained 0.05 eV, and the defect's structures were given the same moves beforehand. The valence-band top and the gap of 7.28 eV are DD-RSH-CAM's by our DFT code for the crystal's own cell, whose atoms were relaxed likewise, but on a k-mesh and with its symmetry kept. That widened the gap by 0.05 eV. DD-RSH-CAM's share of exact exchange falls from 100% at short range to 24% at long range, which is the inverse of the crystal's electronic permittivity, and is half way between at 0.3 Å.", "At each structure's end our DFT code searched for a lower electronic state, with the net spin free. The atoms were held in that search, so it can miss a state that is lower only once they have moved. For the states that count it found none more than 0.03 eV lower.", "With r²SCAN, VASP also relaxed the states that are stable or nearly so in a larger supercell, of 160 atoms whose images lie 13.9 Å apart, and corrected them likewise. That changed their energies by −0.01 eV at +2, +0.02 eV at +1, 0.00 eV at 0, +0.02 eV at −1 and +0.02 eV at −2. DD-RSH-CAM wasn't run in that cell, and its energies at those charges are given the same changes. Any other charge takes the change of the nearest one that was repeated.", "As the Fermi level rises through the gap, the defect's charge goes from +2 to +1, then 0, then −1, then −2. (+2/+1) lies 4.24 eV above the valence-band top and 3.03 eV below the conduction-band bottom. (+1/0) lies 5.24 eV above the valence-band top and 2.03 eV below the conduction-band bottom. (0/−1) lies 5.90 eV above the valence-band top and 1.38 eV below the conduction-band bottom. (−1/−2) lies 6.68 eV above the valence-band top and 0.60 eV below the conduction-band bottom.", "Counting from the valence-band top, the study from r²SCAN's energies, in HSE06's gap of 5.7 eV, has (+2/+1) at 3.57 eV; (+1/0) at 4.44 eV; (0/−1) at 4.87 eV; (−1/−2) at 5.39 eV. That puts (+2/+1) 2.13 eV, (+1/0) 1.25 eV, (0/−1) 0.82 eV and (−1/−2) 0.30 eV below HSE06's conduction-band bottom.", "At a charge of +2, it has 6 O at 1.98 Å, where Sc had 6 O at 2.12 Å. At a charge of +1, with one unpaired electron and 77% of the atoms' spin on one Nb, it has 6 O at 2.06 Å, where Sc had 6 O at 2.12 Å. At a charge of 0, with two unpaired electrons and 77% of the atoms' spin on one Nb, it has 6 O at 2.13 to 2.19 Å, where Sc had 6 O at 2.12 Å. At a charge of −1, with three unpaired electrons and 74% of the atoms' spin on one Nb, it has 6 O at 2.25 Å, where Sc had 6 O at 2.12 Å. At a charge of −2, with two unpaired electrons and 69% of the atoms' spin on one Nb, it has 6 O at 2.20 to 2.28 Å, where Sc had 6 O at 2.12 Å.", "The defect's own relaxation in DD-RSH-CAM gained 0.04 eV at +2, 0.01 eV at +1, 0.02 eV at 0, 0.03 eV at −1 and 0.06 eV at −2.", "At a charge of +1 the defect can capture a hole from the valence-band top, which frees 4.24 eV. The atoms then move, by 1.4 amu^½ Å in mass-weighted distance, and give 1.11 eV to phonons, so the emission peaks at 3.13 eV. Of that relaxation, 0.35 eV is the correction for the cell's size, mostly for the ions' polarisation beyond it. The motion and its forces are only those within the cell. By the forces that set off that motion, the phonons' mean energy is 78 meV, and so the Huang–Rhys factor is 14. That makes the band 0.69 eV wide at half its height in the cold, and 0.73 eV at 300 K. The two states' parabolas cross 2.2 eV up, which is the classical barrier to capture without light. Any error in DD-RSH-CAM's gap passes into these energies. Stiff modes rule the phonons' mean energy, so the Huang–Rhys factor is a lower bound. This isn't the light of a transition within Nb's own d or f shells, which wasn't calculated. This hybrid's light, as it's calculated here, wasn't checked against measurement.", "Where Nb has a partly filled d or f shell, its levels are less sure, since its starting structures and spins come from semilocal functionals, and a hybrid too can misplace such a shell.", "In our tests on oxides of Zn, Cd or main-group metals, DD-RSH-CAM's gap was usually wider than the measured one, in nine of them by 0.7 eV on average. So this gap may be too wide, and levels may lie nearer one edge or both than is given."]}, "run_times": ["HSE06 single point, with a search for lower states, in our DFT code (80 atoms): 18 s on one H200.", "HSE06 relaxation, with a search for lower states, in our DFT code (80 atoms): 15 s on one H200.", "HSE06 band edges of the host in our DFT code (40 atoms): 44 s on 16 vCPUs (AMD EPYC).", "HSE06 relaxation of the host's own cell in our DFT code (40 atoms): 368 s on 8 vCPUs (Intel Xeon).", "HSE06 band edges of the host in our DFT code (40 atoms): 79 s on 8 vCPUs (AMD EPYC).", "HSE06 relaxation, with a search for lower states, in our DFT code, 5 runs (80 atoms): 559 to 3,006 s each on 8 vCPUs (AMD EPYC, Intel Xeon).", "DD-RSH-CAM single point, with a search for lower states, in our DFT code, 2 runs (80 atoms): 249 to 509 s each on 8 vCPUs (AMD EPYC, Intel Xeon).", "DD-RSH-CAM relaxation, with a search for lower states, in our DFT code, 6 runs (80 atoms): 453 to 12,805 s each on 8 vCPUs (AMD EPYC, Intel Xeon).", "DD-RSH-CAM band edges of the host in our DFT code, 2 runs (40 atoms): 67 to 193 s each on 16 vCPUs (AMD EPYC, Intel Xeon).", "DD-RSH-CAM relaxation of the host's own cell in our DFT code (40 atoms): 847 s on 8 vCPUs (Intel Xeon).", "HSE06 single point, with a search for lower states, in our DFT code (80 atoms): 180 s on 8 vCPUs (Intel Xeon).", "HSE06 single point of a reference in our DFT code, 2 runs (1 to 2 atoms): 20 to 34 s each on 8 vCPUs (AMD EPYC).", "r²SCAN single point, with a search for lower states, in our DFT code, 6 runs (80 atoms): 55 to 467 s each on 8 vCPUs (AMD EPYC, Intel Xeon).", "r²SCAN single point of a reference in our DFT code, 2 runs (1 to 2 atoms): 5 to 11 s each on 8 vCPUs (AMD EPYC).", "G₀W₀ of the host in our DFT code (40 atoms): 17 s on 16 vCPUs (AMD EPYC).", "G₀W₀ of a doped supercell in our DFT code (80 atoms): 237 s on 16 vCPUs (Intel Xeon)."]}